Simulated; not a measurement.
{"formula": "CaS", "space_group": "P6_3/mmc", "property": "Bader charges", "method": {"name": "r²SCAN, with Bader's analysis of the density", "program": "our DFT code", "known_error": "In our tests on over 100 crystals, our DFT code's and VASP's mean charges of an element differed by 0.01 e in the median, and by about 0.3 e at most, in perchlorates, where our DFT code's match a calculation with all the electrons."}, "notes": ["A Bader charge is not an oxidation state: in a salt it's usually smaller, and in an alloy it also counts how the atoms share the space.", "Our own script averages the atoms' charges, and gives any maximum of the density on a bond between two like atoms of a non-metal or metalloid to those atoms.", "The remaining notes are on the crystal's structure and ground state.", "The gap in r²SCAN is typically 20 to 30% too narrow, by our tests."], "structure": {"cell": {"a": 3.959, "c": 6.896}, "sites": [["Ca", "2a", 0, 0, 0], ["S", "2c", "1/3", "2/3", 0.25]], "relaxed_in": "r²SCAN", "starting_structure": "a calculated one from the Alexandria database"}, "values": {"mean_charges_e": {"Ca": 1.51, "S": -1.51}, "mean_basin_volumes_Å3": {"Ca": 13.4, "S": 33.4}}, "ground_state": {"method": "r²SCAN", "program": "our DFT code", "energy_above_hull_meV_per_atom": 96, "magnetic_order": "none"}, "notes_on_the_results": {"notes": ["The remaining notes are on the crystal's structure and ground state.", "The crystal lies 96 meV per atom above another structure of this formula, a measured one (COD 9008606) in space group Fm-3m."]}, "run_times": {"this_property": ["Our DFT code, r²SCAN single point with Bader charges (4 atoms, 600 k-points): 5 s on 4 vCPUs (AMD EPYC)."]}}